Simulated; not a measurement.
{"formula": "CaAl2SiN4", "space_group": "Pmn2_1", "property": "band gap under pressure", "method": {"name": "r²SCAN, from cells of slightly less and more volume with the shape and atoms relaxed, at 0 K", "program": "dft", "known_error": "In our tests of r²SCAN on nine mostly stiff crystals without moments, the gap's dE/d ln V was on average 1.0 eV from the measured one and its dE/dP 7 meV per GPa, though a soft crystal's error per GPa can be many times that."}, "notes": ["The remaining notes are on the crystal's structure and ground state.", "The gap in r²SCAN is typically 20 to 30% too narrow, by our tests."], "structure": {"cell": {"a": 6.695, "b": 5.359, "c": 5.097}, "sites": [["Ca", "2a", 0, 0.17, 0], ["Al", "4b", 0.2487, 0.3364, 0.4801], ["Si", "2a", 0, 0.8059, 0.4777], ["N", "2a", 0, 0.1369, 0.5259], ["N", "2a", 0, 0.7546, 0.1369], ["N", "4b", 0.2034, 0.656, 0.6167]], "relaxed_in": "r²SCAN", "starting_structure": "a calculated one from the Alexandria database"}, "values": {"gap_slope_with_pressure_meV_per_GPa": 31.0, "gap_slope_with_log_volume_eV": -5.52, "least_direct_gap_slope_with_log_volume_eV": -5.89, "hydrostatic_bulk_modulus_GPa": 178}, "ground_state": {"method": "r²SCAN", "program": "dft", "energy_above_hull_meV_per_atom": 91, "band_gap_eV": 3.76, "magnetic_order": "none"}, "notes_on_the_results": {"notes": ["With 2% less and more volume (steps of 0.02 in ln V), and the shape and atoms relaxed, the pressure changes by +3.70 and −3.43 GPa, which is a bulk modulus of 178 GPa. Each 1% of volume changes a by 0.24%, b by 0.44% and c by 0.32%.", "The r²SCAN gap changes by +109 meV when squeezed and by −112 meV when stretched, so dE/d ln V is −5.52 eV and dE/dP is 31.0 meV per GPa.", "The least direct gap changes by +117 meV when squeezed and by −119 meV when stretched, so its dE/d ln V is −5.89 eV and its dE/dP is 33.1 meV per GPa."]}, "run_times": {"this_property": ["r²SCAN relaxation in a fixed cell, 6 runs (16 atoms, 200 k-points): from 8 s (1 step) to 30 s (5 steps) on 16 vCPUs, summing to 1.9 min.", "r²SCAN single point with band energies, 3 runs (16 atoms, 54 k-points, bands at 44 k-points): 17 to 23 s each on 4 vCPUs (Intel Xeon), summing to 63 s.", "Together these used 35 vCPU-minutes."]}}